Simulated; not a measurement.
{"formula": "Ba8Bi5F", "space_group": "I-4", "property": "refractive index and optical absorption", "method": {"name": "r²SCAN+rVV10 by independent particles, moved to HSE06's gap, without excitons, local fields, phonons or spin–orbit coupling", "program": "dft", "known_error": "In our test on PbTe, whose gap spin–orbit coupling nearly closes, this method falsely made it a solar cell of 28% efficiency."}, "notes": ["If p, d or f levels of Bi form a band edge, spin–orbit coupling mixes them, which can brighten a weak or forbidden transition, though not one that parity forbids, and can shrink the spread between polarisations.", "The onsets share the error of HSE06's gap. In our tests on 56 compounds of Tl, Pb or Bi, HSE06 without spin–orbit coupling missed the measured gap by 0.5 eV on average, and was usually too wide.", "The remaining notes are on the crystal's structure and ground state.", "The ground state's two gaps alone don't show whether spin–orbit coupling has inverted the bands.", "Without spin–orbit coupling, the gap in r²SCAN+rVV10 of a compound of Pb, Bi or Po can be far wider than the real one, as it is in PbTe and Bi₂Te₃.", "With spin–orbit coupling a gap in r²SCAN+rVV10 is usually too narrow, unless the bands are inverted, so it needn't be nearer the real one than the gap without."], "caution": "Some of these results are doubtful; see the notes after them.", "values": {"refractive_index_at_long_wavelengths": 3.14, "electronic_permittivity": 9.84, "refractive_index_at_589_nm": 3.54, "refractive_index_at_589_nm_by_polarisation": {"across c": 3.59, "along c": 3.44}, "birefringence_at_long_wavelengths": 0.16, "birefringence_at_589_nm": 0.15, "abbe_number": null, "onset_of_direct_absorption_at_1_per_μm_eV": 1.13, "onset_above_band_gap_eV": 0.26, "onset_of_direct_absorption_at_10_per_μm_eV": 1.78, "direct_absorption_at_589_nm_per_μm": 36, "efficiency_of_an_ideal_solar_cell_0.5_μm_thick_by_direct_absorption_percent": 24.0}, "structure": {"cell": {"a": 10.367, "c": 10.703}, "sites": [["Ba", "8g", 0.0642, 0.1961, 0.2963], ["Ba", "8g", 0.0779, 0.3161, 0.9276], ["Bi", "2a", 0, 0, 0], ["Bi", "8g", 0.1255, 0.2485, 0.6161], ["F", "2c", 0, 0.5, 0.25]], "relaxed_in": "r²SCAN+rVV10", "starting_structure": "a calculated one from the Alexandria database"}, "ground_state": {"method": "r²SCAN+rVV10", "program": "dft", "energy_above_hull_meV_per_atom": 99, "magnetic_order": "none"}, "notes_on_the_results": {"notes": ["Spin–orbit coupling takes much of HSE06's gap, so this spectrum, which lacks it, may be far from the real one.", "Every transition is moved up by 0.19 eV, which makes the least direct gap 0.87 eV, as in HSE06. That is also its band gap.", "The transition across r²SCAN+rVV10's least direct gap, at Γ, is weak: its Kane energy 2|p|²/m is 0.65 eV, as a mean over polarisations (0.97 across c and 0.00 along c). That is summed over the 2 transitions within about 0.03 eV of the lowest. The first transition at that point whose mean Kane energy is 1 eV or more lies 0.25 eV higher.", "Some polarisation reaches 1 per μm at 1.10 eV, and at 1.34 eV all of them do, a spread of 0.24 eV. By axis, it is first reached at 1.34 eV across c and 1.10 eV along c.", "Up to 8 eV, the mean ε₂, smoothed by 0.1 eV, has peaks of 12 at 2.0 eV and 10 at 3.8 eV.", "Light of 589 nm lies above the direct gap, so the index there is the real part of a complex one, which we haven't tested and which can change fast with the wavelength. The mean index doesn't rise from 656 nm to 486, where it is 4.36 and 3.14, so it has no Abbe number.", "Sunlight (AM1.5G) offers 52.1 mA/cm² above the band gap of 0.87 eV, of which a film 500 nm thick on a mirror, with no reflection at its front, absorbs 45.1. With only the radiative loss of a perfect absorber with that gap, a film's efficiency would be 24.0%.", "Spin–orbit coupling, which is left out, narrows the least direct gap by 0.45 eV, and may move the onsets by as much. A solar cell's efficiency could be far from this one.", "Spin–orbit coupling may invert these bands, which would make this spectrum's edge false."]}, "run_times": {"this_property": ["HSE06 single point with band energies (14 atoms, 3×3×3 k-mesh, bands at 4 k-points): 40 s on 16 vCPUs (AMD EPYC).", "r²SCAN+rVV10 single point with independent-particle optics (14 atoms, 4×4×4 k-mesh, 217 bands, k·p interpolation between the k-points): 2.1 min on 4 vCPUs (AMD EPYC).", "r²SCAN+rVV10 single point with independent-particle optics (14 atoms, 4×4×4 k-mesh, 1 k-point for the optics, 66 empty bands): 76 s on 4 vCPUs (AMD EPYC).", "Together these used 24 vCPU-minutes."]}}